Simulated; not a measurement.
{"formula": "C14H12CoN2O10", "space_group": "P-1", "property": "refractive index and optical absorption", "method": {"name": "r²SCAN+rVV10 by independent particles, moved to HSE06's gap, without excitons, local fields, phonons or spin–orbit coupling", "program": "dft", "known_error": "We have no test on magnets, and in our tests on 54 other crystals with direct gaps over 1.2 eV, it missed the refractive index measured below the gap by 3% on average."}, "notes": ["The onsets share the error of HSE06's gap. In our tests on 44 magnetic insulators of 3d metals, HSE06 missed the measured gap, mostly an edge of absorption, by 0.7 eV on average, and was usually too wide.", "Coordinates of k are in the reciprocal axes of the conventional cell.", "The remaining notes are on the crystal's structure and ground state.", "Without a U, the gap in r²SCAN+rVV10 of a compound with moments on an open d shell can be several times too narrow.", "r²SCAN+rVV10 can choose the wrong magnetic order, or give one to a crystal that really has none."], "caution": "Some of these results are doubtful; see the notes after them.", "structure": {"cell": {"a": 4.929, "b": 6.549, "c": 12.089, "alpha": 93.9, "beta": 96.83, "gamma": 112.8}, "sites": [["N", "2i", 0.2278, 0.1294, 0.1641], ["H", "2i", 0.0672, 0.1138, 0.5859], ["H", "2i", 0.2868, 0.3441, 0.8984], ["H", "2i", 0.28, 0.5733, 0.3358], ["H", "2i", 0.3602, 0.5484, 0.5456], ["H", "2i", 0.4342, 0.9129, 0.1937], ["H", "2i", 0.5408, 0.2781, 0.9691], ["Co", "1a", 0, 0, 0], ["C", "2i", 0.0354, 0.6306, 0.8686], ["C", "2i", 0.1835, 0.3082, 0.2048], ["C", "2i", 0.2546, 0.9076, 0.5931], ["C", "2i", 0.3233, 0.4293, 0.309], ["C", "2i", 0.4039, 0.0582, 0.2285], ["C", "2i", 0.4504, 0.8308, 0.6651], ["C", "2i", 0.4859, 0.6395, 0.6258], ["O", "2i", 0.0993, 0.477, 0.831], ["O", "2i", 0.1476, 0.8178, 0.4956], ["O", "2i", 0.1436, 0.7488, 0.9641], ["O", "2i", 0.2062, 0.0733, 0.6402], ["O", "2i", 0.34, 0.223, 0.9252]], "relaxed_in": "r²SCAN+rVV10", "starting_structure": "a measured one from the Crystallography Open Database"}, "values": {"refractive_index_at_long_wavelengths": 1.76, "electronic_permittivity": 3.09, "refractive_index_at_589_nm": 1.81, "refractive_index_at_589_nm_by_polarisation": {"at 51° from a": 1.48, "at 23° from b": 1.91, "at 35° from c": 1.98}, "birefringence_at_long_wavelengths": 0.439, "birefringence_at_589_nm": 0.499, "abbe_number": 15, "onset_of_direct_absorption_at_1_per_μm_eV": 2.78, "onset_above_band_gap_eV": 0.03, "onset_of_direct_absorption_at_10_per_μm_eV": 5.31, "direct_absorption_at_589_nm_per_μm": 0, "efficiency_of_an_ideal_solar_cell_0.5_μm_thick_by_direct_absorption_percent": 6.2}, "ground_state": {"method": "r²SCAN+rVV10", "program": "dft", "energy_above_hull_meV_per_atom": 160, "magnetic_order": "ferromagnetic", "kind_of_order_is_decided_in_this_method": false}, "notes_on_the_results": {"notes": ["Every transition is moved up by 1.72 eV, which makes the least direct gap 2.76 eV, as in HSE06. That is also its band gap, to within 0.02 eV.", "The transition across r²SCAN+rVV10's least direct gap, at the zone-boundary point k = (0.5, −0.5, 0), is weak: its Kane energy 2|p|²/m is 0.08 eV, as a mean over polarisations. The first transition at that point whose mean Kane energy is 1 eV or more lies 2.60 eV higher.", "Some polarisation reaches 1 per μm at 2.76 eV, and each has done so by 4.90 eV. But they don't all reach it at once until 5.37 eV.", "Up to 10 eV, the mean ε₂, smoothed by 0.1 eV, has peaks of 0.44 at 3.0 eV, 0.47 at 4.0 eV, 3.6 at 5.8 eV and 3.8 at 6.9 eV.", "Sunlight (AM1.5G) offers 3.6 mA/cm² above the band gap of 2.74 eV, of which a film 500 nm thick on a mirror, with no reflection at its front, absorbs 2.8. With only the radiative loss of a perfect absorber with that gap, a film's efficiency would be 6.2%. That is as uncertain as the absorption near the edge.", "The shift exceeds the gap that it corrects, so the strength of the absorption near the edge is uncertain. Where that absorption is strong, the index is uncertain too, even at long wavelengths. In a magnet one shift for all transitions is crude, and those within an ion's own shell, which colour many such crystals, are missing.", "The remaining notes are on the crystal's structure and ground state.", "Its volume ends 7% smaller than in the measured structure from which it began. The calculation leaves out thermal and zero-point expansion.", "The magnetic order is undecided, since the lowest states are too close to rank with confidence."]}, "run_times": {"this_property": ["HSE06 single point with band energies (39 atoms, 30 k-points, bands at 6 k-points, spin-polarised): 85 s on 16 vCPUs (AMD EPYC).", "r²SCAN+rVV10 single point with independent-particle optics (39 atoms, 144 k-points, 174 bands, k·p interpolation between the k-points, spin-polarised): 2.2 min on 16 vCPUs (Intel Xeon).", "r²SCAN+rVV10 single point with independent-particle optics (39 atoms, 144 k-points, 1 k-point for the optics, 52 empty bands, spin-polarised): 7.3 min on 32 vCPUs (Intel Xeon).", "Together these used 4.8 vCPU-hours."]}}